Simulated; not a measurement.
{"formula": "K2SiSe3", "space_group": "C2/m", "property": "lattice thermal conductivity", "of": {"temperature_K": 300}, "method": {"name": "harmonic phonons by finite displacements in r²SCAN+rVV10", "program": "Our DFT code for the forces and phonopy 4.13 for the interpolation, with our own scripts for the force constants and sums", "known_error": "In our tests of r²SCAN, 11 of 136 crystals with a measured structure had an imaginary mode, and in 7 crystals whose lowest mode was at 20i to 73i cm⁻¹, VASP's lay within 9 cm⁻¹ of it."}, "notes": ["Wavevectors q are in the reciprocal axes of the conventional cell.", "The remaining notes are on the crystal's structure and ground state.", "The gap in r²SCAN+rVV10 is typically 20 to 30% too narrow, by our tests."], "caution": "Some of these results are doubtful; see the notes after them.", "values": {"conductivity_W_per_m_K": null}, "structure": {"cell": {"a": 13.342, "b": 6.889, "c": 9.555, "beta": 124.6}, "sites": [["K", "4i", 0.0866, 0, 0.3713], ["K", "4i", 0.3123, 0, 0.1846], ["Si", "4i", 0.3794, 0, 0.8148], ["Se", "4g", 0, 0.2486, 0], ["Se", "4i", 0.1986, 0, 0.7755], ["Se", "4i", 0.3854, 0, 0.5874]], "relaxed_in": "r²SCAN+rVV10", "starting_structure": "a calculated one, made by putting other elements into a structure from the Materials Project or the Crystallography Open Database and relaxing it with the learned potential PET-OMat"}, "ground_state": {"method": "r²SCAN+rVV10", "program": "our DFT code", "energy_above_hull_meV_per_atom": 0, "magnetic_order": "none"}, "notes_on_the_results": {"notes": ["No conductivity was calculated, since the Boltzmann equation needs every phonon to be real.", "There are imaginary modes at 1 of the 6 wavevectors that were calculated. The lowest calculated mode is 11i cm⁻¹ at q = (0, 0, 1/2). It has 80% of its kinetic energy on Se and 17% on K. Se moves furthest. So the crystal would probably distort at 0 K, unless zero-point motion prevents it. Heat can make such a structure stable, which harmonic phonons can't show."]}, "run_times": {"this_property": ["Our DFT code, r²SCAN+rVV10 single point, 97 runs: from 13 s (12 atoms, 96 k-points) to 59 s (24 atoms, 48 k-points) on 16 vCPUs (Intel Xeon), summing to 53 min.", "Our DFT code, r²SCAN DFPT permittivity and Born charges with their ground state (12 atoms, 45 k-points, further k-points of its own for the field's response): 31 s on 16 vCPUs (Intel Xeon).", "phonopy, phonon spectrum and thermal properties from given force constants (12 atoms): 3 s on 4 vCPUs (AMD EPYC).", "phonopy, phonon density of states from given force constants (12 atoms): 2 s on 4 vCPUs (AMD EPYC).", "Together these used 14 vCPU-hours."]}}